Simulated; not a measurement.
{"formula": "La2PdAuGe2", "space_group": "P-6m2", "property": "Mössbauer parameters", "of": {"nucleus": "197Au"}, "method": {"name": "r²SCAN", "program": "dft", "known_error": "Those of linear gold(I) were 11 to 38% too small, and those of square-planar gold(III) up to 1.9 mm/s off, most of all where the measured one is near zero."}, "notes": ["Spin–orbit coupling is left out, which can move the gradients at and beside Au. In our tests it moved some heavy elements' by next to nothing, and Bi's in Bi₂Se₃ by over half.", "The line was fitted to shifts from −1.47 to +2.45 mm/s, so one outside that range may be further off."], "structure": {"cell": {"a": 4.399, "c": 8.474}, "sites": [["La", "2g", 0, 0, 0.2417], ["Pd", "1c", "1/3", "2/3", 0], ["Au", "1f", "2/3", "1/3", 0.5], ["Ge", "1d", "1/3", "2/3", 0.5], ["Ge", "1e", "2/3", "1/3", 0]], "relaxed_in": "r²SCAN", "starting_structure": "a calculated one from the Open Quantum Materials Database"}, "values": {"sites": {"Au": {"isomer_shift_mm_per_s": null, "quadrupole_splitting_mm_per_s": 3.61, "Vzz_1e21_V_per_m2": 34.0, "asymmetry": 0, "Vzz_axis": "along c"}}}, "ground_state": {"method": "r²SCAN", "program": "dft", "energy_above_hull_meV_per_atom": 7, "magnetic_order": "none"}, "notes_on_the_results": {"notes": ["The parameters are for atoms at rest. Velocities are for the γ ray of 77.3 keV. The splitting has the sign of eQVzz, for the ground level's tabulated quadrupole moment Q of +547 mb (Stone, IAEA, INDC(NDS)-0833, 2021).", "At Au the isomer shift comes out as +4.39 mm/s.", "By Löwdin's projections in the DFT code, Au's d orbitals hold 9.56 electrons, and dxy + dx²−y² − (dxz + dyz)/2 − dz² is −0.08, with z along the axis of Vzz. These counts move charge from anions to cations, so they compare only between sites with like neighbours, and to about 0.03 electron. A positive imbalance makes Vzz more positive, but uneven p orbitals, which aren't counted, often outweigh it.", "The isomer shift is against a source in Pt, from the density at the nucleus by a straight line that is fitted to the measured shifts of 12 sites. It misses those by nearly a fifth of their range, so the shift isn't given as a value."]}, "run_times": {"this_property": ["r²SCAN single point with electric field gradients (6 atoms, 3,610 k-points): 86 s on 4 vCPUs (Intel Xeon).", "r²SCAN single point with electric field gradients on a coarser k-mesh as a check (6 atoms, 1,800 k-points): 37 s on 4 vCPUs (Intel Xeon).", "r²SCAN single point (6 atoms, 726 k-points): 27 s on 4 vCPUs (AMD EPYC).", "Together these used 10 vCPU-minutes."]}}